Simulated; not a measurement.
{"formula": "Zn3PCl3", "space_group": "Pm", "property": "band gap", "method": {"name": "HSE06, without phonons or spin–orbit coupling, but for the values that name the coupling", "program": "dft", "known_error": "In our tests on 150 semiconductors to which it gave 1 to 4 eV, HSE06 missed the measured gap by 0.3 eV on average, and was up to about 1 eV too narrow in ionic ones."}, "caution": "The crystal's structure or ground state is in some doubt; see the notes after the results.", "structure": {"cell": {"a": 6.364, "b": 3.927, "c": 6.586, "beta": 88.13}, "sites": [["Zn", "1a", 0, 0, 0], ["Zn", "1a", 0.5054, 0, 0.7334], ["Zn", "1b", 0.0517, 0.5, 0.5551], ["P", "1a", 0.155, 0, 0.6868], ["Cl", "1a", 0.6425, 0, 0.0517], ["Cl", "1b", 0.1031, 0.5, 0.1896], ["Cl", "1b", 0.6628, 0.5, 0.5694]], "relaxed_in": "r²SCAN+rVV10", "starting_structure": "a calculated one, made by putting other elements into a structure from the Materials Project or the Crystallography Open Database and relaxing it with the learned potential PET-OMat"}, "values": {"band_gap_eV": 2.74, "gap_type": "direct", "valence_top_at": "Γ", "conduction_bottom_at": "Γ", "least_direct_gap_eV": 2.74, "band_gap_with_spin_orbit_eV": 2.74}, "ground_state": {"method": "r²SCAN+rVV10", "program": "dft", "energy_above_hull_meV_per_atom": 3, "band_gap_eV": 2.08, "magnetic_order": "none"}, "notes_on_the_results": {"notes": ["Spin–orbit coupling doesn't change the gap in r²SCAN on this structure, and so is taken not to change HSE06's.", "The remaining notes are on the crystal's structure and ground state.", "Learned potentials relaxed some other structures of this formula and put them higher, and DFT didn't calculate them, so one may still be lower."]}, "run_times": {"this_property": ["HSE06 single point with band energies (7 atoms, 54 k-points, bands at 3 k-points): 11 s on 16 vCPUs (Intel Xeon).", "r²SCAN single point, 2 runs (7 atoms): 12 s (54 k-points) and 24 s (224 k-points) on 4 vCPUs (Intel Xeon).", "r²SCAN single point with band energies, 2 runs (7 atoms, 54 k-points): 11 s (bands at 5 k-points) and 17 s (bands at 117 k-points) on 4 vCPUs (Intel Xeon).", "r²SCAN+SOC single point with band energies (7 atoms, 54 k-points, with a search for the band edges over many further k-points): 24 s on 16 vCPUs (Intel Xeon).", "Together these used 14 vCPU-minutes.", "Of these, the runs added for a study of the band edges with spin–orbit coupling (methods run: r²SCAN, r²SCAN+SOC) used 11 vCPU-minutes.", "A calculation may also rest on runs that weren't added for it."]}}